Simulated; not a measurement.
{"formula": "Sb3O4F", "space_group": "P2/c", "property": "effective masses", "method": {"name": "r²SCAN without spin–orbit coupling or phonons, as the bare bands' conductivity masses, averaged over each edge's carriers at 300 K", "program": "The DFT code and BoltzTraP2 26.3.1", "known_error": "We have no test on bands as narrow as its holes', whose masses depend strongly on the functional, and whose real carriers often hop as small polarons, while in our tests the electrons' masses of 12 semiconductors were 8% off HSE06's."}, "notes": ["A carrier's mass is the harmonic mean over directions.", "The distance to the next band is the least at one k-point, among the states within 0.1 eV of the edge.", "Spin–orbit coupling on its heavy atoms can change the masses markedly.", "Coordinates of k are in the reciprocal axes of the conventional cell.", "The remaining notes are on the crystal's structure and ground state.", "The gap in r²SCAN is typically 20 to 30% too narrow, by our tests."], "caution": "The crystal's structure or ground state is in some doubt; see the notes after the results.", "structure": {"cell": {"a": 9.475, "b": 5.047, "c": 5.517, "beta": 89.67}, "sites": [["Sb", "2e", 0, 0.1892, 0.25], ["Sb", "4g", 0.3145, 0.2779, 0.6532], ["O", "4g", 0.1177, 0.095, 0.5862], ["O", "4g", 0.2397, 0.4344, 0.9533], ["F", "2f", 0.5, 0.4359, 0.25]], "relaxed_in": "r²SCAN", "starting_structure": "a calculated one from the Materials Project"}, "values": {"electron_mass_mₑ": 1.0, "electron_masses_by_direction_mₑ": {"at 14° from c": 0.8, "along b": 0.94, "at 14° from the normal to the bc plane": 1.6}, "electron_density_of_states_mass_mₑ": 1.6, "effective_density_of_conduction_states_at_300_K_per_cm3": 5.1e+19, "conduction_bottom_at": "near k = (0.28, 0, −0.11)", "distance_to_the_next_conduction_band_eV": 0.24, "hole_mass_mₑ": 3.0, "hole_masses_by_direction_mₑ": {"at 12° from c": 1.4, "along b": 5.8, "at 12° from the normal to the bc plane": 7.3}, "hole_density_of_states_mass_mₑ": 3.6, "effective_density_of_valence_states_at_300_K_per_cm3": 1.7e+20, "valence_top_at": "zone-boundary point k = (0.5, 0.5, 0)", "distance_to_the_next_valence_band_eV": 0.61}, "ground_state": {"method": "r²SCAN", "program": "dft", "energy_above_hull_meV_per_atom": 15, "magnetic_order": "none"}, "notes_on_the_results": {"notes": ["The remaining notes are on the crystal's structure and ground state.", "Learned potentials relaxed some other structures of this formula and put them higher, and DFT didn't calculate them, so one may still be lower."]}, "run_times": {"this_property": ["r²SCAN single point with band energies, 5 runs (16 atoms, 36 k-points): from 8 s (bands at 65 k-points) to 17 s (bands at 320 k-points) on 16 vCPUs (AMD EPYC), summing to 67 s.", "r²SCAN single point with band energies, 2 runs (16 atoms, 36 k-points): 8 s (bands at 1 k-point) and 15 s (bands at 5 k-points) on 4 vCPUs (AMD EPYC).", "BoltzTraP2, band interpolation and Boltzmann transport (16 atoms, 5 bands, 569 irreducible k-points): 24 s on 4 vCPUs (Intel Xeon).", "Together these used 21 vCPU-minutes."]}}